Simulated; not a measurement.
{"series": "The Si adatom on LuSi (CrB type)", "what_changes": "the face", "about": "These values are gathered from the members' own records, and the series may have further members that aren't given here. A pair of members is compared in the methods that have both. The methods disagree on it if two put it in opposite orders, each by more than any stated margin, and it's otherwise too close to tell if one is within that margin. Signs are counted likewise. A percentage is null where the mean size is within the margin. Agreement between methods doesn't show that they're right.", "quantities": [{"quantity": "its migration barrier in the easiest direction, in eV", "methods_and_checks": ["Plane-wave DFT, on the structures of each member's meta-GGA, which began from a learned potential's search. PBEsol and RPBE are single points. A migration barrier is the highest saddle of the lowest route found on which the defect advances without end, over the lowest form that has the same atoms, which needn't lie on that route. The faces are bare and relaxed, and are ideal cuts unless a note says otherwise. A plane's energy here is the mean of an ideal cut's two sides, so a single face of another plane can be lower. This method missed its lab check. The main method differed from 11 measured barriers of a metal's own adatom, on faces of Al, Cu, Ir, Rh and W, by 22% on average (9 too high), and gave no value for 1 more. Our limit for passing is 20%. Vacancies, formation energies and compounds' faces are unchecked."], "members": [{"member": "(001)", "note": "Its cell has 60 sites. In r²SCAN the Si adatom on (001) forms for under 0.15 eV, so in equilibrium this face wouldn't stay as it was cut.", "r²SCAN": 1.55, "PBEsol": 1.49, "RPBE": 1.37}, {"member": "(010)", "note": "Its cell has 64 sites. In r²SCAN the Si adatom on (010) forms for under 0.15 eV, so in equilibrium this face wouldn't stay as it was cut.", "r²SCAN": 1.29, "PBEsol": 1.14, "RPBE": 1.12}, {"member": "(110)"}]}]}